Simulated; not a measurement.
{"fragment": "Al(C2H5)Cl2", "formula": "AlC2H5Cl2", "face": "Al₃Ti(110)", "about": "Part of a network of reactions for the thermal atomic layer deposition of Al3Ti on itself. The slab was cut from the crystal at rev-vdW-DF2's lattice (a = 3.833, c = 8.610 Å), and is 8.1 Å thick, with its lowest 57% of atoms held and Al outermost. In rev-vdW-DF2 it had the lowest surface energy of 23 endings of 9 low-index faces that aren't polar, each in its smallest cell, at chemical potentials midway between those of the film's equilibria with its two neighbouring solids. In rev-vdW-DF2's tests of this slab with Cl, CO and an adatom, a finer k-mesh than the energies' moved an energy of adsorption by up to 0.03 eV (1.9%), a wider cell (where the site was the same) by 0.007 eV (0.5%), and more held layers by 0.07 eV (4.5%), where the percentages are of those energies' mean size.", "method": "Plane-wave PAW DFT. rev-vdW-DF2 made the structures and vibrations, from starts that learned potentials proposed, and r²SCAN+rVV10, optB88-vdW and RPBE are single points on those structures. optB88-vdW is close kin to rev-vdW-DF2, so their agreement shows little, and RPBE has no dispersion, so it binds large fragments too weakly. A star marks what is adsorbed. Each fragment is alone in its cell on a clean face, where a film that grows is crowded and rough. Energies are electronic, with no zero-point energy unless they say so. The slab is Al66Ti18, with its lowest 48 atoms held, in a cell of 1.40 nm² by 27.5 Å, with a dipole correction. Its k-mesh is 2×2 shifted for structures and 3×3 shifted for energies, which are extrapolated from a Gaussian smearing of 0.2 eV. Each energy had a search for lower electronic states. rev-vdW-DF2's also tested for a magnet, and the other methods have spin only where it found one. Free molecules and solids were relaxed in rev-vdW-DF2 too, in cells and meshes of their own, and each method has one cutoff for them and the slab. Atoms count as bonded within 1.22 times the sum of their covalent radii plus 0.1 Å, and hollows of different stacking aren't told apart. Wavenumbers are with the slab held still, so by the reduced mass the stretch of a bond to one of its atoms is too low, by up to about half where that atom is much the lighter.", "search": "The learned potential PET-MAD relaxed 112 starts, which were made by docking it at random sites. It then tried 96 changes to the lowest. Another learned potential relaxed 144 more starts. DFT relaxed 5 of the proposed structures.", "known_errors": ["Against 9 binding energies of H, O and small molecules on Ru, Rh and Ir, derived from measurements, the mean absolute error was 0.33 eV (29% of the mean size) in rev-vdW-DF2, 0.49 (43%) in r²SCAN+rVV10, 0.33 (29%) in optB88-vdW and 0.29 (25%) in RPBE. In rev-vdW-DF2, all of them were too strong. RPBE's error is mostly that of NH₃ and two alkanes, which it binds too weakly or not at all. In rev-vdW-DF2, 7 differences between them of over 0.2 eV (0.61 on average) were 25% off, and 100% had the right sign. So rev-vdW-DF2 missed our pass mark (0.2 eV and 25%, with differences under 50% off and 85% right in sign). Trends between faces are barely tested. No measured case had a halogen, a precursor or a large ligand, or was on Mo or a compound.", "In all 26 whole reactions that were checked against tabulated enthalpies (of metal halides, carbonyls and RuO₄), all four methods put the way from the gaseous precursor to the film too far uphill, by a mean 1.6 to 1.9 eV a molecule (47% to 57% of the mean size). Their spread doesn't show this error, and how it's shared among the steps is unknown.", "A random 75 early fragments were searched again, about three times as hard and from another seed. In rev-vdW-DF2 that found a state over 0.1 eV lower (3% of a mean formation energy) in 6 of them, by at most 0.8 eV. The larger ones among them had had about 50 to 65 starts on PET-MAD, where later ones have 112."], "first_starts_that_became_something_else_on_PET-MAD": {"Al(C2H5)Cl* + Cl*": 5}, "adsorption_energy_eV": {"reaction": "Al(C2H5)Cl2(g) → Al(C2H5)Cl2*", "rev-vdW-DF2": -1.83, "r²SCAN+rVV10": -1.93, "optB88-vdW": -1.83, "RPBE": -0.87, "range": "1.06 eV, 66% of their mean size (0.10 eV without RPBE)", "signs": "agree"}, "formation_energy_eV": {"reaction": "Al(solid) + 2 CH4(g) + 2 HCl(g) → Al(C2H5)Cl2* + 2.5 H2(g)", "rev-vdW-DF2": -2.59, "r²SCAN+rVV10": -2.59, "optB88-vdW": -2.84, "RPBE": -1.36, "range": "1.48 eV, 63% of their mean size (0.25 eV without RPBE)", "signs": "agree"}, "desorption": {"about": "Whole, by detailed balance with an ideal gas, assuming that every collision sticks with no barrier, on 15 sites a nm². It may react sooner. The adsorbate's atoms vibrate harmonically on a rigid slab, with imaginary modes and those under 50 cm⁻¹ raised to that, which understates the entropy of what is loosely bound.", "°C": [200, 300, 400], "rev-vdW-DF2_zero_point_change_on_adsorbing_eV": -0.0, "free_energy_of_adsorption_at_10_Pa_eV": {"rev-vdW-DF2": [-0.48, -0.21, 0.06], "r²SCAN+rVV10": [-0.57, -0.3, -0.03], "optB88-vdW": [-0.48, -0.2, 0.07], "RPBE": [0.49, 0.76, 1.03]}, "log10_rate_constant_per_s": {"rev-vdW-DF2": [-1.3, 2.0, 4.2], "r²SCAN+rVV10": [-2.3, 1.2, 3.5], "optB88-vdW": [-1.2, 2.0, 4.3], "RPBE": [9.0, 10.5, 11.5], "range": [11.3, 9.3, 8.0], "range_without_RPBE": [1.1, 0.8, 0.8]}}, "in_rev-vdW-DF2": {"bonded": "Al to 4 Al and 1 Ti; Cl to 1 Al (×2)", "bonds_to_the_slab_Å": {"Al1–Ti(s)": [2.81], "Al1–Al(s)": [2.97, 2.98, 3.0, 3.03], "Cl9–Al(s)": [2.35], "Cl10–Al(s)": [2.33]}, "own_bonds_Å": {"Al1–C2": 1.99, "C2–C5": 1.53, "Al1–Cl9": 2.42, "Al1–Cl10": 2.44}, "bader_charge_e": -1.09, "bader_charges_e": {"Al1": 1.36, "C2": -0.64, "C5": 0.03, "Cl9": -0.87, "Cl10": -0.87}, "work_function_eV": {"clean": 4.3, "with_it": 4.59}, "d_band_centre_of_the_bonded_atoms_when_clean_eV": 1.23, "largest_move_of_a_slab_atom_Å": 0.13, "wavenumbers_cm-1": "40 52 60 79 104 114 140 153 182 193 232 239 279 292 557 592 900 932 996 1164 1213 1353 1385 1431 1448 2895 2901 2932 2955 2967", "structure_Å": "Al1 0.00 0.00 1.57; C2 1.31 -0.23 3.05; H3 1.64 -1.28 3.03; H4 0.70 -0.13 3.96; C5 2.53 0.70 3.12; H6 2.23 1.76 3.13; H7 3.13 0.52 4.03; H8 3.20 0.55 2.26; Cl9 -1.33 1.83 2.44; Cl10 -1.52 -1.71 2.41; Ti(s) -0.06 0.03 -1.24; Al(s) 1.31 2.18 -0.07; Al(s) -1.47 -2.13 0.12; Al(s) -1.47 2.18 0.13; Al(s) 1.31 -2.13 -0.07"}, "run_times": ["a search for a fragment's poses with the learned potential PET-MAD (94 atoms): 607 s on 16 vCPUs (AMD EPYC).", "relaxations with a learned potential, and not DFT (94 atoms): 29 s on one shared H100.", "rev-vdW-DF2 relaxation of a slab, 6 runs (84 to 94 atoms): 22 to 585 s each on 16 vCPUs (AMD EPYC, Intel Xeon).", "rev-vdW-DF2 single point on a slab, with a search for lower electronic states, 3 runs (84 to 94 atoms): 15 to 380 s each on 16 vCPUs (AMD EPYC, Intel Xeon).", "r²SCAN+rVV10 single point on a slab, with a search for lower electronic states, 2 runs (84 to 94 atoms): 85 to 335 s each on 16 vCPUs (AMD EPYC, Intel Xeon).", "optB88-vdW single point on a slab, with a search for lower electronic states, 2 runs (84 to 94 atoms): 29 to 44 s each on 16 vCPUs (AMD EPYC).", "RPBE single point on a slab, with a search for lower electronic states, 2 runs (84 to 94 atoms): 21 to 104 s each on 16 vCPUs (AMD EPYC, Intel Xeon).", "rev-vdW-DF2 force constants of an adsorbate by finite differences in the DFT code, 2 runs (94 atoms): 338 to 817 s each on 16 vCPUs (AMD EPYC, Intel Xeon)."]}